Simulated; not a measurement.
{"material": "amorphous Mg₁O₀.₇₃N₀.₁₈ on InAlAs₂", "family": "amorphous insulators on silicon, germanium and other cubic channels", "design": {"channel": "InAlAs2", "host": "Mg", "guest": null, "share": 0.3, "nitrogen": 0.2}, "what": "one periodic stack of amorphous Mg₁O₀.₇₃N₀.₁₈ and InAlAs₂(001), with two interfaces", "formula": "Al24In24Mg98As40N20O80", "method": "A stack is periodic, with two abrupt interfaces on InAlAs₂(001), and has no native oxide, interlayer, hydrogen or fixed charge. Both of the channel's faces end in Al and In. The insulator has just enough extra anions to take the electrons of the faces' cut bonds. The channel is an unstrained, ordered cell of eight atoms, and not a random alloy. The insulator was melted and quenched between the faces by the learned potential PET-MAD, with every mass set to 25 u, under restraints that keep the channel whole, its back bonds free of anions, the anions apart and the film unpolarised. Then r²SCAN relaxed it for up to about eight steps at one k-point, with the channel's inner planes held, and lined up the two sides by the potentials at their atoms. The insulator's edges are medians over 6 cells of the glass alone, which PET-MAD quenched and r²SCAN relaxed. They are from PBE0 with 1/ε∞ of exact exchange, in one snapshot of PET-MAD's zero-point and 300 K vibrations. The channel's edges are HSE06's at r²SCAN's lattice, with the valence edge raised as spin–orbit coupling raises r²SCAN's. The code is our DFT code, but for the channel's lattice and spin–orbit shift and the glass's ε∞, which are VASP's.", "check_against_measurements": {"summary": "This method failed its check, against internal photoemission from one group on 12 channels and photoemission from seven groups on silicon. Between channels, a change in the insulator's conduction edge over the channel's valence edge was 0.68 eV off (root mean square), where 0.5 was allowed and predicting no change gives 0.70. A change of insulator was 0.69 eV off for electrons, against 0.64, and 0.87 for holes, against 0.92. Without silica, both were about twice as far off as predicting no change. Against internal photoemission, the conduction edges of insulators other than silica lay 0.5 eV too low on silicon, on average, and 0.5 eV too high on germanium. Barriers for holes were 0.7 eV too high on average, and Al₂O₃'s and HfO₂'s on silicon 0.9 to 2.3 eV too high. Nine of the alloy channels weren't compared, SiGe among them. The channel's gap, which the barrier for electrons subtracts, is unchecked, as are the density, the permittivity and the bonds.", "properties": {}}, "caveats": ["The potential feels no long-range field, and it sets where the ions near the interface end up, and so the interface's dipole. Melting eight pairs again in r²SCAN moved their mean barriers by up to 0.7 eV, and the standard errors leave that out.", "A stack has a gap if r²SCAN gives it over 0.3 eV at its one k-point. The others are averaged in, and the mean is unsound if they are the majority.", "By our own rule, a cell is partly crystallised if its cations' strongest Bragg peak is over half a perfect crystal's. Glassy ones have 0.15 to 0.4 of it, and some lie between.", "The hybrid's gaps of these glasses can miss those of real films by about 2 eV either way. Silica's is 9.9 eV against a measured 8.9 (Afanas'ev and Stesmans, 2000)."], "this_stack": {"electron_barrier_ev": 0.856, "hole_barrier_ev": 1.602, "r2scan_gap_at_one_k_point_ev": 1.339}, "mean_of_all_stacks": {"electron_barrier_ev": 0.876, "hole_barrier_ev": 1.582, "percent_with_a_gap": 100.0}, "partly_crystallised": false, "strongest_bragg_peak_of_the_cations": 0.147, "mean_atom_of_the_channel_faces": {"bonds_to_insulator_anions": 1.875, "bonds_to_insulator_cations": 0.625, "bonds_along_the_face": 0.0, "share_with_under_four_bonds": 0.125}, "largest_force_left_ev_angstrom": 0.074, "quench_ps": 14.4, "structure_from_learned_potential": {"lattice_angstrom": [[11.771, 0.0, 0.0], [0.0, 11.771, 0.0], [0.0, 0.0, 34.75]], "sites_fractional": [["Al", 0.9776, 0.9575, 0.4238], ["In", 0.29, 0.3046, 0.4198], ["Al", 0.9839, 0.4962, 0.4256], ["In", 0.2938, 0.7903, 0.4315], ["Al", 0.4904, 0.014, 0.4216], ["In", 0.7027, 0.188, 0.4178], ["Al", 0.5028, 0.4872, 0.428], ["In", 0.6982, 0.6991, 0.4289], ["As", 0.1168, 0.3889, 0.3813], ["As", 0.3791, 0.1378, 0.3782], ["As", 0.1189, 0.8597, 0.385], ["As", 0.3912, 0.6297, 0.3848], ["As", 0.6162, 0.3664, 0.3823], ["As", 0.8907, 0.1163, 0.3867], ["As", 0.6108, 0.8692, 0.3849], ["As", 0.8699, 0.6249, 0.3839], ["Al", 0.0062, 0.2539, 0.3402], ["In", 0.2449, 0.9991, 0.3399], ["Al", 0.9953, 0.745, 0.3402], ["In", 0.257, 0.5111, 0.3395], ["Al", 0.4993, 0.2519, 0.3372], ["In", 0.747, 0.9904, 0.3402], ["Al", 0.5001, 0.7492, 0.3399], ["In", 0.747, 0.4965, 0.3389], ["As", 0.1142, 0.125, 0.2964], ["As", 0.3858, 0.375, 0.2964], ["As", 0.1142, 0.625, 0.2964], ["As", 0.3858, 0.875, 0.2964], ["As", 0.6142, 0.125, 0.2964], ["As", 0.8858, 0.375, 0.2964], ["As", 0.6142, 0.625, 0.2964], ["As", 0.8858, 0.875, 0.2964], ["Al", 0.0, 0.0, 0.254], ["In", 0.25, 0.25, 0.254], ["Al", 0.0, 0.5, 0.254], ["In", 0.25, 0.75, 0.254], ["Al", 0.5, 0.0, 0.254], ["In", 0.75, 0.25, 0.254], ["Al", 0.5, 0.5, 0.254], ["In", 0.75, 0.75, 0.254], ["As", 0.1142, 0.375, 0.2117], ["As", 0.3858, 0.125, 0.2117], ["As", 0.1142, 0.875, 0.2117], ["As", 0.3858, 0.625, 0.2117], ["As", 0.6142, 0.375, 0.2117], ["As", 0.8858, 0.125, 0.2117], ["As", 0.6142, 0.875, 0.2117], ["As", 0.8858, 0.625, 0.2117], ["Al", 0.0, 0.25, 0.1694], ["In", 0.25, 0.0, 0.1694], ["Al", 0.0, 0.75, 0.1694], ["In", 0.25, 0.5, 0.1694], ["Al", 0.5, 0.25, 0.1694], ["In", 0.75, 0.0, 0.1694], ["Al", 0.5, 0.75, 0.1694], ["In", 0.75, 0.5, 0.1694], ["As", 0.1142, 0.125, 0.127], ["As", 0.3858, 0.375, 0.127], ["As", 0.1142, 0.625, 0.127], ["As", 0.3858, 0.875, 0.127], ["As", 0.6142, 0.125, 0.127], ["As", 0.8858, 0.375, 0.127], ["As", 0.6142, 0.625, 0.127], ["As", 0.8858, 0.875, 0.127], ["Al", 0.9966, 0.0058, 0.085], ["In", 0.2498, 0.2502, 0.083], ["Al", 0.008, 0.4976, 0.0842], ["In", 0.2479, 0.749, 0.0845], ["Al", 0.4954, 0.0099, 0.0846], ["In", 0.7565, 0.2436, 0.084], ["Al", 0.4999, 0.5014, 0.0853], ["In", 0.7513, 0.7492, 0.0847], ["As", 0.1239, 0.3816, 0.0388], ["As", 0.3973, 0.1426, 0.0384], ["As", 0.1089, 0.8812, 0.0441], ["As", 0.3875, 0.6262, 0.0433], ["As", 0.6225, 0.3783, 0.0447], ["As", 0.8978, 0.1319, 0.0376], ["As", 0.6167, 0.8867, 0.0454], ["As", 0.8955, 0.6278, 0.0429], ["Al", 0.9951, 0.2808, 0.9922], ["In", 0.2671, 0.9895, 0.0079], ["Al", 0.9773, 0.7782, 0.0008], ["In", 0.2927, 0.4759, 0.9974], ["Al", 0.5149, 0.2914, 0.9925], ["In", 0.7585, 0.9966, 0.0015], ["Al", 0.4875, 0.7732, 0.0053], ["In", 0.7731, 0.4846, 0.0044], ["O", 0.1713, 0.4592, 0.8669], ["Mg", 0.4872, 0.6599, 0.6615], ["O", 0.4243, 0.1332, 0.8247], ["O", 0.3711, 0.4657, 0.775], ["O", 0.5551, 0.1653, 0.5937], ["Mg", 0.2963, 0.8845, 0.6155], ["O", 0.8019, 0.1654, 0.8066], ["Mg", 0.6351, 0.7094, 0.717], ["Mg", 0.2707, 0.3671, 0.5053], ["Mg", 0.088, 0.3094, 0.8448], ["Mg", 0.758, 0.5338, 0.6421], ["O", 0.5724, 0.9189, 0.612], ["O", 0.6911, 0.4227, 0.6075], ["Mg", 0.1199, 0.8441, 0.6821], ["Mg", 0.316, 0.1048, 0.7118], ["O", 0.7697, 0.81, 0.7245], ["Mg", 0.9806, 0.5708, 0.6973], ["O", 0.9764, 0.3566, 0.5882], ["O", 0.9485, 0.4336, 0.6665], ["O", 0.0993, 0.2254, 0.6702], ["Mg", 0.5399, 0.5568, 0.9486], ["Mg", 0.5553, 0.2158, 0.8476], ["O", 0.2373, 0.9867, 0.9468], ["Mg", 0.2725, 0.1027, 0.5529], ["O", 0.2109, 0.511, 0.9441], ["N", 0.4604, 0.8801, 0.8884], ["O", 0.7199, 0.5175, 0.8657], ["Mg", 0.7889, 0.3703, 0.8494], ["Mg", 0.3812, 0.5811, 0.4843], ["Mg", 0.7319, 0.6228, 0.822], ["O", 0.3872, 0.5277, 0.6778], ["Mg", 0.3227, 0.2362, 0.8526], ["O", 0.1106, 0.5828, 0.7948], ["N", 0.2647, 0.7164, 0.4867], ["Mg", 0.3809, 0.6884, 0.5582], ["O", 0.0334, 0.8142, 0.6274], ["Mg", 0.2372, 0.4782, 0.8116], ["Mg", 0.1391, 0.1153, 0.9262], ["Mg", 0.0018, 0.4992, 0.614], ["Mg", 0.6882, 0.943, 0.7427], ["O", 0.4379, 0.0363, 0.6835], ["N", 0.4354, 0.4061, 0.9687], ["Mg", 0.499, 0.2412, 0.4832], ["Mg", 0.0897, 0.2992, 0.5529], ["O", 0.2147, 0.8086, 0.7388], ["N", 0.5833, 0.1093, 0.4514], ["N", 0.1664, 0.88, 0.8217], ["Mg", 0.9731, 0.968, 0.6198], ["Mg", 0.3189, 0.8279, 0.7825], ["N", 0.4118, 0.7283, 0.8172], ["O", 0.5356, 0.2103, 0.7585], ["Mg", 0.3518, 0.8689, 0.5052], ["Mg", 0.4697, 0.5952, 0.7833], ["Mg", 0.8829, 0.9159, 0.9268], ["N", 0.5801, 0.5847, 0.461], ["Mg", 0.7007, 0.5019, 0.7336], ["O", 0.2553, 0.7832, 0.5737], ["O", 0.208, 0.7194, 0.898], ["O", 0.1657, 0.5495, 0.6133], ["Mg", 0.1431, 0.5944, 0.5073], ["Mg", 0.181, 0.1108, 0.6351], ["Mg", 0.0858, 0.6134, 0.9299], ["O", 0.8555, 0.9693, 0.8561], ["N", 0.0248, 0.7065, 0.5402], ["O", 0.723, 0.3331, 0.733], ["Mg", 0.4482, 0.2704, 0.5644], ["Mg", 0.5444, 0.9951, 0.4995], ["N", 0.6374, 0.5679, 0.6814], ["Mg", 0.1578, 0.8169, 0.5284], ["Mg", 0.6846, 0.157, 0.9206], ["Mg", 0.0539, 0.2749, 0.4748], ["Mg", 0.684, 0.263, 0.7806], ["O", 0.2258, 0.3031, 0.8106], ["O", 0.2156, 0.2287, 0.4694], ["Mg", 0.5081, 0.4253, 0.6572], ["Mg", 0.4531, 0.143, 0.6393], ["Mg", 0.5546, 0.51, 0.5855], ["N", 0.3236, 0.0558, 0.6065], ["O", 0.6603, 0.7673, 0.8496], ["O", 0.3865, 0.8671, 0.9893], ["O", 0.7679, 0.7577, 0.4843], ["Mg", 0.9437, 0.7352, 0.4861], ["Mg", 0.5675, 0.9414, 0.6683], ["Mg", 0.287, 0.4509, 0.5847], ["O", 0.8112, 0.4752, 0.5277], ["Mg", 0.6409, 0.9106, 0.8994], ["Mg", 0.4015, 0.2981, 0.7733], ["Mg", 0.5823, 0.7748, 0.5814], ["O", 0.6746, 0.0449, 0.7006], ["O", 0.5573, 0.2122, 0.9521], ["Mg", 0.1262, 0.7046, 0.5945], ["Mg", 0.8036, 0.5965, 0.9059], ["O", 0.7181, 0.564, 0.9534], ["N", 0.3987, 0.4032, 0.4583], ["O", 0.797, 0.7738, 0.9116], ["O", 0.7826, 0.2111, 0.5784], ["Mg", 0.8757, 0.1404, 0.8625], ["O", 0.9395, 0.3773, 0.4519], ["Mg", 0.9667, 0.2532, 0.6338], ["O", 0.2687, 0.7775, 0.6599], ["Mg", 0.1707, 0.3623, 0.9216], ["O", 0.4817, 0.6577, 0.6048], ["Mg", 0.482, 0.0161, 0.5747], ["O", 0.8528, 0.8464, 0.9845], ["Mg", 0.8141, 0.3718, 0.5714], ["O", 0.5087, 0.8015, 0.6955], ["Mg", 0.2967, 0.5701, 0.8985], ["Mg", 0.0487, 0.9842, 0.8513], ["O", 0.4386, 0.4033, 0.6019], ["O", 0.2936, 0.2701, 0.7296], ["Mg", 0.6517, 0.4697, 0.5068], ["Mg", 0.7237, 0.0247, 0.8241], ["O", 0.1047, 0.4167, 0.5105], ["Mg", 0.0662, 0.7401, 0.816], ["N", 0.9017, 0.6867, 0.8209], ["Mg", 0.6521, 0.1747, 0.5461], ["Mg", 0.491, 0.993, 0.8465], ["O", 0.0511, 0.7466, 0.9596], ["N", 0.2016, 0.9792, 0.516], ["Mg", 0.9117, 0.3546, 0.9258], ["O", 0.6285, 0.0767, 0.8706], ["Mg", 0.5611, 0.4517, 0.8646], ["O", 0.0086, 0.1821, 0.5199], ["O", 0.0357, 0.9736, 0.9088], ["Mg", 0.0925, 0.3704, 0.6947], ["O", 0.9964, 0.7326, 0.7118], ["Mg", 0.3096, 0.4532, 0.7204], ["Mg", 0.8249, 0.8044, 0.8553], ["O", 0.8731, 0.361, 0.9807], ["Mg", 0.7954, 0.8975, 0.5189], ["O", 0.2617, 0.2271, 0.9046], ["Mg", 0.4175, 0.2845, 0.9249], ["Mg", 0.8819, 0.8355, 0.6818], ["N", 0.0505, 0.2568, 0.9442], ["Mg", 0.0632, 0.093, 0.703], ["O", 0.0306, 0.1172, 0.6063], ["N", 0.5996, 0.957, 0.792], ["O", 0.9591, 0.9826, 0.6865], ["O", 0.6393, 0.3416, 0.8262], ["Mg", 0.9475, 0.47, 0.4996], ["N", 0.3898, 0.9403, 0.4521], ["O", 0.4704, 0.573, 0.8948], ["N", 0.636, 0.6334, 0.7724], ["Mg", 0.294, 0.8099, 0.8584], ["O", 0.6207, 0.5948, 0.544], ["O", 0.8226, 0.2216, 0.663], ["Mg", 0.2933, 0.0753, 0.478], ["Mg", 0.2437, 0.6018, 0.6619], ["Mg", 0.1618, 0.247, 0.7621], ["O", 0.006, 0.316, 0.7462], ["O", 0.8724, 0.6089, 0.6078], ["N", 0.1533, 0.5247, 0.7078], ["Mg", 0.3488, 0.8805, 0.7008], ["O", 0.9507, 0.9185, 0.471], ["Mg", 0.6067, 0.7148, 0.5053], ["O", 0.7526, 0.7881, 0.5658], ["O", 0.9487, 0.3955, 0.8268], ["Mg", 0.0019, 0.5386, 0.8511], ["Mg", 0.0358, 0.0136, 0.5133], ["Mg", 0.8138, 0.0588, 0.6718], ["Mg", 0.3861, 0.9164, 0.9367], ["O", 0.8142, 0.9304, 0.635], ["Mg", 0.9562, 0.1819, 0.7862], ["Mg", 0.6182, 0.2062, 0.7086], ["O", 0.5483, 0.267, 0.6641], ["O", 0.9154, 0.962, 0.5567], ["O", 0.8721, 0.538, 0.74], ["Mg", 0.1386, 0.8544, 0.9288], ["O", 0.4563, 0.3239, 0.8731], ["O", 0.9554, 0.5235, 0.9065], ["Mg", 0.6772, 0.2565, 0.6242], ["Mg", 0.8644, 0.7023, 0.7564], ["Mg", 0.7291, 0.7352, 0.9631], ["Mg", 0.5074, 0.7207, 0.8698], ["O", 0.5864, 0.3216, 0.5238], ["O", 0.2587, 0.2926, 0.5584], ["O", 0.5635, 0.7183, 0.9674], ["O", 0.009, 0.593, 0.4642], ["O", 0.3359, 0.9888, 0.7559], ["Mg", 0.4764, 0.0621, 0.7733], ["Mg", 0.168, 0.9633, 0.768], ["Mg", 0.9804, 0.4643, 0.7746], ["O", 0.0822, 0.1008, 0.7588], ["O", 0.8047, 0.2601, 0.8939], ["Mg", 0.5792, 0.7892, 0.8002], ["Mg", 0.784, 0.6184, 0.5567], ["N", 0.4285, 0.1222, 0.5219], ["Mg", 0.7254, 0.9482, 0.5887], ["O", 0.318, 0.5314, 0.5347], ["Mg", 0.8616, 0.334, 0.7043], ["O", 0.6801, 0.0122, 0.535], ["Mg", 0.9143, 0.7749, 0.585], ["N", 0.496, 0.825, 0.532], ["Mg", 0.9162, 0.1305, 0.5636], ["O", 0.197, 0.0066, 0.6854], ["O", 0.0275, 0.1542, 0.8407], ["O", 0.7378, 0.0059, 0.94], ["Mg", 0.1407, 0.6613, 0.7416]]}, "structure_after_r2scan": {"lattice_angstrom": [[11.771, 0.0, 0.0], [0.0, 11.771, 0.0], [0.0, 0.0, 34.75]], "sites_fractional": [["Al", 0.9765, 0.9524, 0.4235], ["In", 0.2873, 0.2976, 0.4195], ["Al", 0.9815, 0.4891, 0.4249], ["In", 0.2884, 0.7838, 0.4312], ["Al", 0.4882, 0.0068, 0.4214], ["In", 0.7025, 0.1834, 0.4195], ["Al", 0.4999, 0.4809, 0.4278], ["In", 0.6969, 0.6913, 0.4293], ["As", 0.1159, 0.3853, 0.3811], ["As", 0.3791, 0.1337, 0.3778], ["As", 0.1169, 0.8565, 0.3842], ["As", 0.3911, 0.6268, 0.3844], ["As", 0.6166, 0.3614, 0.3827], ["As", 0.8916, 0.1148, 0.3873], ["As", 0.6112, 0.8637, 0.385], ["As", 0.8699, 0.6224, 0.3839], ["Al", 0.0043, 0.2516, 0.3404], ["In", 0.2428, 0.9969, 0.3402], ["Al", 0.9932, 0.7432, 0.3401], ["In", 0.2554, 0.5094, 0.3397], ["Al", 0.4987, 0.2503, 0.3374], ["In", 0.7466, 0.9891, 0.341], ["Al", 0.4991, 0.7474, 0.3397], ["In", 0.7456, 0.4946, 0.3393], ["As", 0.1142, 0.125, 0.2964], ["As", 0.3858, 0.375, 0.2964], ["As", 0.1142, 0.625, 0.2964], ["As", 0.3858, 0.875, 0.2964], ["As", 0.6142, 0.125, 0.2964], ["As", 0.8858, 0.375, 0.2964], ["As", 0.6142, 0.625, 0.2964], ["As", 0.8858, 0.875, 0.2964], ["Al", 0.0, 0.0, 0.254], ["In", 0.25, 0.25, 0.254], ["Al", 0.0, 0.5, 0.254], ["In", 0.25, 0.75, 0.254], ["Al", 0.5, 0.0, 0.254], ["In", 0.75, 0.25, 0.254], ["Al", 0.5, 0.5, 0.254], ["In", 0.75, 0.75, 0.254], ["As", 0.1142, 0.375, 0.2117], ["As", 0.3858, 0.125, 0.2117], ["As", 0.1142, 0.875, 0.2117], ["As", 0.3858, 0.625, 0.2117], ["As", 0.6142, 0.375, 0.2117], ["As", 0.8858, 0.125, 0.2117], ["As", 0.6142, 0.875, 0.2117], ["As", 0.8858, 0.625, 0.2117], ["Al", 0.0, 0.25, 0.1694], ["In", 0.25, 0.0, 0.1694], ["Al", 0.0, 0.75, 0.1694], ["In", 0.25, 0.5, 0.1694], ["Al", 0.5, 0.25, 0.1694], ["In", 0.75, 0.0, 0.1694], ["Al", 0.5, 0.75, 0.1694], ["In", 0.75, 0.5, 0.1694], ["As", 0.1142, 0.125, 0.127], ["As", 0.3858, 0.375, 0.127], ["As", 0.1142, 0.625, 0.127], ["As", 0.3858, 0.875, 0.127], ["As", 0.6142, 0.125, 0.127], ["As", 0.8858, 0.375, 0.127], ["As", 0.6142, 0.625, 0.127], ["As", 0.8858, 0.875, 0.127], ["Al", 0.9977, 0.0042, 0.0846], ["In", 0.25, 0.2495, 0.0829], ["Al", 0.0081, 0.4962, 0.0839], ["In", 0.2484, 0.7479, 0.0847], ["Al", 0.4962, 0.0084, 0.0842], ["In", 0.7567, 0.243, 0.084], ["Al", 0.4996, 0.5009, 0.0849], ["In", 0.7514, 0.7486, 0.0853], ["As", 0.1211, 0.3773, 0.0382], ["As", 0.3962, 0.1401, 0.0378], ["As", 0.1072, 0.8765, 0.0436], ["As", 0.386, 0.6244, 0.0425], ["As", 0.6183, 0.3733, 0.0444], ["As", 0.8961, 0.1289, 0.0372], ["As", 0.6148, 0.8813, 0.0451], ["As", 0.8925, 0.6251, 0.0431], ["Al", 0.9912, 0.2754, 0.9916], ["In", 0.2655, 0.9853, 0.0075], ["Al", 0.9749, 0.7723, 0.001], ["In", 0.2906, 0.4715, 0.9973], ["Al", 0.5105, 0.285, 0.9922], ["In", 0.7571, 0.9907, 0.0015], ["Al", 0.4857, 0.7702, 0.0044], ["In", 0.7699, 0.48, 0.0049], ["O", 0.1666, 0.4496, 0.8671], ["Mg", 0.4818, 0.6503, 0.6618], ["O", 0.4194, 0.1245, 0.8248], ["O", 0.3656, 0.456, 0.7754], ["O", 0.5496, 0.1555, 0.5937], ["Mg", 0.2891, 0.8753, 0.6161], ["O", 0.7963, 0.1552, 0.8061], ["Mg", 0.63, 0.6987, 0.7171], ["Mg", 0.2662, 0.3578, 0.5049], ["Mg", 0.0826, 0.3015, 0.8452], ["Mg", 0.7519, 0.5246, 0.6421], ["O", 0.566, 0.9095, 0.6121], ["O", 0.6857, 0.4139, 0.6072], ["Mg", 0.1129, 0.8349, 0.6825], ["Mg", 0.3099, 0.0953, 0.7118], ["O", 0.7643, 0.7998, 0.7248], ["Mg", 0.9749, 0.5615, 0.6976], ["O", 0.9712, 0.3471, 0.5881], ["O", 0.9422, 0.4237, 0.6669], ["O", 0.0935, 0.2161, 0.6702], ["Mg", 0.5357, 0.5505, 0.9489], ["Mg", 0.5501, 0.2074, 0.8478], ["O", 0.2312, 0.9797, 0.9467], ["Mg", 0.2664, 0.0925, 0.5527], ["O", 0.207, 0.5031, 0.9441], ["N", 0.4539, 0.8725, 0.888], ["O", 0.7154, 0.5091, 0.866], ["Mg", 0.784, 0.3624, 0.8494], ["Mg", 0.3759, 0.5736, 0.4844], ["Mg", 0.7267, 0.6141, 0.8222], ["O", 0.3818, 0.518, 0.6783], ["Mg", 0.3169, 0.2256, 0.853], ["O", 0.1058, 0.573, 0.7954], ["N", 0.2593, 0.7072, 0.486], ["Mg", 0.3763, 0.6808, 0.5586], ["O", 0.0271, 0.8035, 0.6274], ["Mg", 0.2318, 0.4683, 0.8119], ["Mg", 0.133, 0.1074, 0.9264], ["Mg", 0.9957, 0.4887, 0.6145], ["Mg", 0.6809, 0.9319, 0.7425], ["O", 0.4332, 0.0278, 0.6839], ["N", 0.4322, 0.4002, 0.9684], ["Mg", 0.4949, 0.2313, 0.4832], ["Mg", 0.0841, 0.2913, 0.5523], ["O", 0.209, 0.7989, 0.7396], ["N", 0.5792, 0.1025, 0.4511], ["N", 0.1607, 0.8728, 0.8222], ["Mg", 0.9668, 0.9571, 0.6187], ["Mg", 0.3133, 0.8205, 0.783], ["N", 0.4056, 0.7191, 0.8175], ["O", 0.5291, 0.202, 0.7586], ["Mg", 0.348, 0.8598, 0.5041], ["Mg", 0.4629, 0.5867, 0.7832], ["Mg", 0.8786, 0.9071, 0.9271], ["N", 0.579, 0.5766, 0.4604], ["Mg", 0.6956, 0.4921, 0.7336], ["O", 0.2498, 0.7741, 0.5742], ["O", 0.2011, 0.7099, 0.8975], ["O", 0.1597, 0.5389, 0.6137], ["Mg", 0.1373, 0.5862, 0.5067], ["Mg", 0.175, 0.1016, 0.635], ["Mg", 0.0809, 0.6048, 0.9302], ["O", 0.852, 0.9604, 0.8552], ["N", 0.0208, 0.6966, 0.5401], ["O", 0.7178, 0.3232, 0.7331], ["Mg", 0.4413, 0.2596, 0.5648], ["Mg", 0.5403, 0.9866, 0.4999], ["N", 0.6313, 0.5577, 0.6814], ["Mg", 0.1539, 0.8075, 0.5284], ["Mg", 0.6792, 0.1474, 0.9205], ["Mg", 0.0495, 0.2657, 0.4739], ["Mg", 0.6778, 0.2538, 0.7806], ["O", 0.2205, 0.2934, 0.8108], ["O", 0.2114, 0.2203, 0.4681], ["Mg", 0.5036, 0.4163, 0.6573], ["Mg", 0.4474, 0.1339, 0.6395], ["Mg", 0.548, 0.5002, 0.5852], ["N", 0.3178, 0.047, 0.6066], ["O", 0.655, 0.7597, 0.8501], ["O", 0.3866, 0.8661, 0.9885], ["O", 0.7643, 0.7487, 0.4845], ["Mg", 0.94, 0.7265, 0.4862], ["Mg", 0.5612, 0.9317, 0.6684], ["Mg", 0.2821, 0.4421, 0.5846], ["O", 0.8065, 0.4655, 0.5272], ["Mg", 0.6358, 0.8995, 0.8995], ["Mg", 0.3942, 0.2879, 0.7741], ["Mg", 0.5771, 0.766, 0.5814], ["O", 0.6693, 0.0356, 0.7009], ["O", 0.5522, 0.2053, 0.9516], ["Mg", 0.1209, 0.6938, 0.5944], ["Mg", 0.7992, 0.5885, 0.9061], ["O", 0.7139, 0.557, 0.9537], ["N", 0.3942, 0.3982, 0.4576], ["O", 0.7928, 0.7655, 0.9117], ["O", 0.7781, 0.2021, 0.5782], ["Mg", 0.8695, 0.1321, 0.8623], ["O", 0.9359, 0.3695, 0.4506], ["Mg", 0.961, 0.2429, 0.6336], ["O", 0.2622, 0.7675, 0.6605], ["Mg", 0.1663, 0.3545, 0.9219], ["O", 0.4773, 0.6483, 0.6049], ["Mg", 0.4752, 0.0069, 0.5751], ["O", 0.8507, 0.8408, 0.9844], ["Mg", 0.8089, 0.3629, 0.5712], ["O", 0.5032, 0.7923, 0.6963], ["Mg", 0.2913, 0.561, 0.8983], ["Mg", 0.0418, 0.976, 0.8513], ["O", 0.4329, 0.393, 0.6021], ["O", 0.2875, 0.26, 0.73], ["Mg", 0.647, 0.4608, 0.5064], ["Mg", 0.7186, 0.0151, 0.8238], ["O", 0.1002, 0.4076, 0.5096], ["Mg", 0.0627, 0.7312, 0.8163], ["N", 0.8976, 0.678, 0.8211], ["Mg", 0.6472, 0.1657, 0.5464], ["Mg", 0.4878, 0.9833, 0.8458], ["O", 0.0464, 0.7389, 0.9594], ["N", 0.1965, 0.9693, 0.5152], ["Mg", 0.9055, 0.3483, 0.9259], ["O", 0.6245, 0.0681, 0.8704], ["Mg", 0.5567, 0.4436, 0.8646], ["O", 0.0034, 0.1732, 0.5191], ["O", 0.0302, 0.965, 0.9089], ["Mg", 0.0862, 0.3605, 0.6948], ["O", 0.9914, 0.7229, 0.7122], ["Mg", 0.3033, 0.4425, 0.7208], ["Mg", 0.82, 0.7958, 0.8553], ["O", 0.871, 0.3584, 0.9809], ["Mg", 0.7905, 0.8879, 0.5193], ["O", 0.2577, 0.2188, 0.9053], ["Mg", 0.4125, 0.2785, 0.9249], ["Mg", 0.876, 0.8257, 0.6818], ["N", 0.0445, 0.25, 0.9435], ["Mg", 0.057, 0.0833, 0.703], ["O", 0.0249, 0.1067, 0.6062], ["N", 0.5934, 0.9476, 0.792], ["O", 0.9531, 0.9721, 0.6872], ["O", 0.6348, 0.3327, 0.8264], ["Mg", 0.9424, 0.4612, 0.4986], ["N", 0.3856, 0.9336, 0.451], ["O", 0.4651, 0.5641, 0.8948], ["N", 0.6296, 0.6237, 0.7729], ["Mg", 0.288, 0.8017, 0.8588], ["O", 0.6152, 0.5848, 0.5437], ["O", 0.8172, 0.2113, 0.6628], ["Mg", 0.2887, 0.0672, 0.4778], ["Mg", 0.2375, 0.5919, 0.6625], ["Mg", 0.1559, 0.2366, 0.7625], ["O", 0.0007, 0.3063, 0.7466], ["O", 0.8663, 0.5977, 0.6075], ["N", 0.1469, 0.5142, 0.7084], ["Mg", 0.3424, 0.8711, 0.7012], ["O", 0.9467, 0.9097, 0.4698], ["Mg", 0.6023, 0.7063, 0.5053], ["O", 0.7473, 0.7784, 0.5657], ["O", 0.9436, 0.3869, 0.827], ["Mg", 0.9975, 0.5305, 0.8508], ["Mg", 0.0308, 0.0044, 0.5127], ["Mg", 0.8087, 0.0488, 0.672], ["Mg", 0.3826, 0.9167, 0.9362], ["O", 0.8084, 0.9218, 0.6349], ["Mg", 0.9505, 0.1733, 0.7864], ["Mg", 0.6116, 0.1968, 0.7087], ["O", 0.5431, 0.2578, 0.6641], ["O", 0.9119, 0.9521, 0.5562], ["O", 0.8669, 0.5294, 0.7405], ["Mg", 0.1345, 0.8463, 0.9287], ["O", 0.4509, 0.3163, 0.8729], ["O", 0.951, 0.5151, 0.9064], ["Mg", 0.6716, 0.2474, 0.6241], ["Mg", 0.8604, 0.6934, 0.7566], ["Mg", 0.7266, 0.7282, 0.9636], ["Mg", 0.5015, 0.7124, 0.8702], ["O", 0.5831, 0.312, 0.5231], ["O", 0.2528, 0.2841, 0.5581], ["O", 0.5604, 0.714, 0.9663], ["O", 0.0045, 0.5849, 0.4637], ["O", 0.3298, 0.9806, 0.7563], ["Mg", 0.4707, 0.0535, 0.773], ["Mg", 0.1618, 0.954, 0.7681], ["Mg", 0.9754, 0.4549, 0.7746], ["O", 0.0754, 0.091, 0.7591], ["O", 0.7992, 0.252, 0.8939], ["Mg", 0.5733, 0.7796, 0.8006], ["Mg", 0.7776, 0.6077, 0.5568], ["N", 0.4228, 0.1134, 0.5217], ["Mg", 0.7188, 0.939, 0.5889], ["O", 0.3147, 0.5232, 0.5349], ["Mg", 0.8555, 0.3229, 0.7041], ["O", 0.6758, 0.0035, 0.5349], ["Mg", 0.9095, 0.7632, 0.5845], ["N", 0.4908, 0.8161, 0.5318], ["Mg", 0.9113, 0.1208, 0.5632], ["O", 0.1911, 0.9969, 0.6857], ["O", 0.0217, 0.1468, 0.841], ["O", 0.7326, 0.9966, 0.9398], ["Mg", 0.1364, 0.6514, 0.7419]]}, "definitions": "The barrier for holes is the channel's valence edge less the insulator's, and that for electrons is the insulator's conduction edge less the channel's. By our own rule, the glass's valence edge passes over one filled level for every 20 anions, which in oxides usually puts it 0.2 to 0.7 eV under the highest, and with nitrogen can put it further. Its conduction edge passes over up to as many empty levels that are spread over fewer than ten atoms.", "run_times": ["r²SCAN and HSE06 on the channel's crystal in our DFT code (8 atoms): 322 s on 16 vCPUs (Intel Xeon).", "melt, quench and vibrations of the glass with PET-MAD, 6 runs (136 atoms): 2,658 to 3,147 s each on 4 vCPUs (AMD EPYC).", "r²SCAN relaxation of the glass in our DFT code, 6 runs (136 atoms): 67 to 724 s each on 16 vCPUs (AMD EPYC, Intel Xeon).", "levels of the glass in our DFT code, once with HSE06 and twice with dielectric-dependent PBE0, 6 runs (136 atoms): 313 to 885 s each on 16 vCPUs (AMD EPYC, Intel Xeon).", "melt and quench of the insulator on the channel with PET-MAD, 10 runs (286 atoms): 652 to 2,555 s each on 16 vCPUs (AMD EPYC, Intel Xeon).", "r²SCAN relaxation of the stack in our DFT code, 10 runs (286 atoms): 319 to 867 s each on 16 vCPUs (AMD EPYC, Intel Xeon)."]}